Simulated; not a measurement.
{"formula": "GeSb4S7", "space_group": "P2_1/m", "property": "lattice thermal conductivity", "of": {"temperature_K": 600}, "method": {"name": "the phonons' Boltzmann equation with three-phonon, four-phonon and isotope scattering, and wave-like tunnelling between branches, on forces from r²SCAN+rVV10", "program": "The DFT code, phono3py 4.13 and FourPhonon 1.3, with our own scripts for the force constants", "known_error": "In our tests near 300 K, some in PBEsol, crystals that were too anharmonic for this method or had imaginary modes came out at 0.3 to 4 times the measured value."}, "notes": ["The crystal is taken as perfectly ordered, and any mixing of its elements on one kind of site, as in a solid solution, would usually lower the conductivity, and greatly if their masses differ widely.", "An element's sites are numbered in the order in which the structure lists them.", "Wavevectors q are in the reciprocal axes of the conventional cell.", "The values leave out spin–orbit coupling.", "The remaining notes are on the crystal's structure and ground state.", "The gap in r²SCAN+rVV10 is typically 20 to 30% too narrow, by our tests."], "caution": "Some of these results are doubtful; see the notes after them.", "values": {"conductivity_W_per_m_K": null}, "structure": {"cell": {"a": 11.343, "b": 3.814, "c": 13.97, "beta": 104.97}, "sites": [["Ge", "2e", 0.1377, 0.25, 0.2924], ["Sb", "2e", 0.4245, 0.25, 0.8759], ["Sb", "2e", 0.555, 0.25, 0.613], ["Sb", "2e", 0.8378, 0.25, 0.0272], ["Sb", "2e", 0.8479, 0.25, 0.4515], ["S", "2e", 0.0099, 0.25, 0.6088], ["S", "2e", 0.026, 0.25, 0.8923], ["S", "2e", 0.261, 0.25, 0.4617], ["S", "2e", 0.3926, 0.25, 0.0434], ["S", "2e", 0.5409, 0.25, 0.3172], ["S", "2e", 0.7386, 0.25, 0.7524], ["S", "2e", 0.7467, 0.25, 0.1744]], "relaxed_in": "r²SCAN+rVV10", "starting_structure": "a guess, made by putting other elements into another crystal's structure, and relaxing or resizing it with learned potentials"}, "ground_state": {"method": "r²SCAN+rVV10", "program": "dft", "energy_above_hull_meV_per_atom": 25, "magnetic_order": "none"}, "notes_on_the_results": {"notes": ["The conductivity isn't settled, since at 600 K the calculated widths of its phonons are on average 13.5% of their frequencies, and we trust this perturbation theory only up to 8%. The fitted force constants give no imaginary phonon.", "Much of the heat would pass by tunnelling between modes, which this method overestimates in a crystal of weakly bound layers, chains or molecules. The solution itself came to 0.83 W/(m K), as a mean over directions. That and the figures below may be far off, and count as no values. In our tests, crystals that were too anharmonic mostly came out at 0.4 to 0.9 times their measured conductivities, but CuI at 4 times. The force constants were fitted to the forces in 70 randomly displaced supercells, with Born charges found by perturbation theory with r²SCAN.", "By direction, the solution came to 0.59 W/(m K) along a, 1.53 along b and 0.39 along c, and its principal values are 0.35, 0.59 and 1.53. The lowest lies 9° from the normal to a and b. The lowest isn't settled, since much of it is tunnelling between modes, which this method overestimates across weakly bound layers or chains. The middle principal value, 0.59, may be too high, since 54% of it is tunnelling between modes, which this method overestimates across weakly bound chains or molecules.", "The heat capacity is 1.67 MJ/(m³ K). In displacements as large as classical thermal motion's, the cubic forces are 25% of the harmonic ones. The strongest bonds set that figure, which says little of a loosely held atom. Over all the modes, most of which carry little heat, the phonons' widths are on average 13.5% of their frequencies. Four-phonon collisions make 22% of the scattering of those that carry the heat.", "Half of the heat is carried by phonons below 34 cm⁻¹, and nine tenths below 100, in a spectrum that reaches 346. Half is carried by free paths of over 6.4 nm, in modes that hold 1.1% of the heat capacity. Half is carried by phonons that are faster than 1.7 km/s, and half by those that live longer than 3.5 ps. These medians follow whichever modes still carry the heat, so more scattering can raise them.", "By frequency, in steps of 20 cm⁻¹ from zero, the shares of the heat are 25, 34, 16, 9, 5, 3, 1 and 2%, with 4% above 160. By branch, counted from the lowest at each wavevector, the first 6 carry 18, 19, 10, 9, 7 and 3%, and the other 66 together 34%.", "These are the 8 modes with the largest shares of the heat on this mesh of 225 wavevectors, each with its number of equivalent wavevectors, its frequency, speed and lifetime, and their joint share: branch 3 at q = (0, 1/15, 0), ×2, 26 cm⁻¹, 4.3 km/s, 9.3 ps, 3.4%; branch 2 at q = (1/5, 0, 0), ×2, 14 cm⁻¹, 2.2 km/s, 29 ps, 2.8%; branch 2 at q = (0, 1/15, 0), ×2, 14 cm⁻¹, 2.7 km/s, 18 ps, 2.5%; branch 5 at q = (0, 1/15, 1/3), ×4, 30 cm⁻¹, 2.9 km/s, 5.9 ps, 2.2%; branch 4 at q = (0, 0, 1/3), ×2, 22 cm⁻¹, 2.2 km/s, 14 ps, 2.0%; branch 1 at q = (0, 1/15, 1/3), ×4, 18 cm⁻¹, 1.9 km/s, 11 ps, 1.9%; branch 3 at q = (1/5, 0, 0), ×2, 19 cm⁻¹, 3.0 km/s, 9.8 ps, 1.8%; branch 1 at q = (1/5, 0, 0), ×2, 9 cm⁻¹, 1.6 km/s, 33 ps, 1.8%. The modes nearest Γ also stand for the longer waves that the mesh misses, so their shares, and those of the lowest frequencies, depend on the mesh. The four-phonon rates are sampled at random, so the lifetime and share of a mode that is scattered mostly that way can be far off.", "It would be 20% higher without four-phonon scattering, the same with one isotope of each element, and 1% lower by relaxation times, which treat every collision as resisting the flow. Tunnelling between modes gives 40% of it, or 0.33 W/(m K), which is left out of the shares of the heat above. Our own correction for the longest sound waves, which phono3py's mesh samples poorly, gives 8% of the conductivity. In grains of 100 nm, whose walls scatter every phonon, it is 0.76 W/(m K), or 92% as much. That includes 0.33 W/(m K) of tunnelling, which was calculated again with the walls' scattering added to the modes' widths. Of the heat in those grains, tunnelling aside, half is carried below 36 cm⁻¹ and nine tenths below 107, and the lowest three branches carry 43%. Tunnelling isn't calculated again for the mean values without four-phonon scattering and with one isotope of each element, but is held at 0.33 W/(m K).", "By the fitted force constants, the lowest optical mode at Γ is 23 cm⁻¹, moving the atoms mostly along b, with 69% of its kinetic energy on Sb (30% on Sb1 and 17% on Sb4) and 22% on S; and the lowest mode of the waves that double the cell, at q = (0, 0, 1/2), is 16 cm⁻¹, moving the atoms mostly along b, with 55% of its kinetic energy on Sb (31% on Sb4 and 23% on Sb2), 27% on S and 18% on Ge. Under 40 cm⁻¹ the fit can be off by tens of cm⁻¹, and can hide a weak instability. A mode can be low because its atoms are heavy, so these shares needn't show which atom is held most loosely.", "At 600 K its phonons are strongly damped. Heat then also shifts their frequencies, which is left out, and can change the value by a third or more.", "In its harmonic spectrum, by frozen waves, a mode at Γ or on the zone's boundary is too soft, beside the calculation's noise, to be sure of its frequency or that it's real.", "The remaining notes are on the crystal's structure and ground state.", "Learned potentials relaxed some other structures of this formula and put them higher, and DFT didn't calculate them, so one may still be lower."]}, "run_times": {"this_property": ["Drawing of randomly displaced supercells: 2 s on 4 vCPUs (AMD EPYC).", "r²SCAN+rVV10 single point, 74 runs: from 14 s (72 atoms, 5 k-points) to 71 s (120 atoms, 2×2×2 k-mesh) on 16 vCPUs, summing to 37 min.", "r²SCAN DFPT permittivity and Born charges with their ground state (24 atoms, 42 k-points, further k-points of its own for the field's response): 2.0 min on 16 vCPUs (AMD EPYC).", "phono3py and FourPhonon, phonon Boltzmann transport with three-phonon scattering and randomly sampled four-phonon processes, after a fit of force constants to given forces (24 atoms, 225 three-phonon q-points): 9.6 min on 16 vCPUs (AMD EPYC).", "Together these used 13 vCPU-hours."]}}